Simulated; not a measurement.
{"formula": "Ag2GaAl4", "space_group": "R-3m", "property": "optical response and colour of a metal", "method": {"name": "r²SCAN", "program": "dft", "known_error": "In our tests on 21 metals, its reflectance near 633 nm missed the measured one by 4 percentage points in the median, but by 19 to 28 in copper, TiN and AuAl₂, and in an earlier test by 38 in VN."}, "notes": ["The spectrum is that of independent particles, without local fields or spin–orbit coupling. The free electrons' damping isn't calculated, but taken as 0.1 eV. The transitions between bands are smeared by 0.1 eV, and their lifetimes, which would smooth peaks and dips, are left out.", "A reflectance is a flat surface's at normal incidence, and the colour is that of its mirror reflection in daylight. They and ε are means over polarisations. The film is free-standing and has that mean ε, and the sunlight is AM1.5G. The sphere is far smaller than the wavelength, and a value for a range is a mean over photon energy. The dip is the lowest clear local minimum from 390 to 750 nm, and its place is only rough.", "r²SCAN puts the filled d bands of Ag too high, so any transitions from them begin too low, in a true metal by some tenths of an eV.", "The lowest plasmon is taken as the first energy at which ε₁ rises through zero with an ε₂ under 2, or under 5 if that zero is sharp. The strongest peak of energy loss can lie far higher. Over 8 eV ε₁ often grazes zero, so the plasmon can be many eV wide, and another zero could have counted. Its energy hasn't been tested against measurement."], "values": {"unscreened_plasma_energy_of_free_electrons_eV": 8.11, "least_unscreened_plasma_energy_over_polarisations_eV": 7.0, "polarisation_of_plasmon_and_onset": "across c", "lowest_plasmon_eV": 13.16, "interband_onset_eV": null, "reflectance_percent": {"450 nm": 79, "550 nm": 77, "633 nm": 80, "650 nm": 81}, "permittivity_at_633_nm": {"ε1": -28, "ε2": 25}, "dip_in_reflectance": {"wavelength_nm": 570, "reflectance_percent": 77}, "interband_ε2": {"0.5 eV": 158, "0.75 eV": 84, "1 eV": 53, "1.25 eV": 42, "1.5 eV": 48, "2 eV": 24, "3 eV": 12, "5 eV": 2.4}, "plasmonic_quality_−ε1/ε2_at_633_nm": 1.1, "colour_CIELAB": {"L*": 91, "a*": 1, "b*": -1, "C*": 1}, "sunlight_absorbed_by_an_opaque_piece_percent": 18, "daylight_through_a_10_nm_film_percent": 12, "width_of_hyperbolic_range_eV": 0.0, "absorption_of_a_small_sphere_in_water_um2_per_um3": {"400 to 700 nm": 6.4, "700 to 1350 nm": 1.6}, "mean_interband_ε2_from_800_to_2500_nm": 68}, "structure": {"cell": {"a": 2.952, "c": 45.788}, "sites": [["Ag", "6c", 0, 0, 0.4283], ["Ga", "3a", 0, 0, 0], ["Al", "6c", 0, 0, 0.1427], ["Al", "6c", 0, 0, 0.286]], "relaxed_in": "r²SCAN", "starting_structure": "a calculated one from the Alexandria database"}, "ground_state": {"method": "r²SCAN", "program": "dft", "energy_above_hull_meV_per_atom": 31, "magnetic_order": "none"}, "notes_on_the_results": {"notes": ["The free electrons' plasma energy is 8.11 eV (8.6 across c and 7.0 along c). The plasmon is given for light polarised across c, where the crystal conducts best. With the transitions between bands, the lowest plasmon lies at 13.16 eV, where that polarisation's ε₁ rises through zero and ε₂, with the free electrons' part, is 0.75.", "For light polarised across c, the ε₂ of the transitions between bands is already over 1 at 0.3 eV, the lowest energy that is looked at, so no onset is given. A clear window, in which it stays under 1 just above the plasmon, is looked for only where the plasmon lies under 5 eV.", "At 633 nm, depending on the polarisation, it reflects 83% across c and 74% along c, a contrast of 9 points.", "The absorption of a small sphere of it in water has no strong, clear peak between 0.5 and 5 eV, but rises to 76 μm² per μm³ by 5 eV. The sphere's plasmon needs ε₁ near −3.5 and a small ε₂.", "From 1.23 eV to 1.40 eV, ε₁ is negative for one polarisation and positive for another. But to count as hyperbolic it has to be larger in size than ε₂ in both, and no such range is 0.05 eV wide. Within that stretch it comes nearest at 1.32 eV, where ε is −60 + 40i across c and 5.4 + 58i along c."]}, "run_times": {"this_property": ["r²SCAN single point with independent-particle optics (7 atoms, 529 k-points, 69 bands, k·p interpolation between the k-points): 48 s on 4 vCPUs (AMD EPYC)."]}}